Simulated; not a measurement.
{"formula": "GeSi3", "space_group": "P-4m2", "property": "a dopant's or impurity's charge states, levels and formation energy", "of": {"defect": "interstitial Ag"}, "series": ["Guests between the atoms in GeSi3 (P-4m2)", "Ag between the atoms in different crystals"], "results": {"r²SCAN": {"method": {"name": "r²SCAN supercell at one k-point, searched from several starting structures in PBEsol, corrected for its size, and set against HSE06's band edges, with the energies of the states that are stable or nearly so from a larger supercell of 96 atoms at four k-points", "program": "VASP 6.6.1 for the supercells and the alignment of the band edges, and our DFT code for the host's permittivities, gap in HSE06 and competing phases, with our own scripts for the search, the relaxations and the size correction", "known_error": "As it's run here, against 10 measured levels of interstitials (all in Si or Ge), this method was 0.08 eV off on average, or 7% of the gap (18% at worst), where guessing mid-gap is 27% off. Any that it didn't find in the gap (2) count as at its edge. That passed our mark. As it's run here, against 33 measured levels of 4d and 5d metals on a site (21 in Si or Ge), this method was 0.18 eV off on average, or 14% of the gap (35% at worst), and mostly too high, where guessing mid-gap is 26% off. Any that it didn't find in the gap (5) count as at its edge. That passed our mark. For impurities of all sorts it missed our pass mark in Ge, since it lacked over a fifth of the levels and it often mistook the change from one guest to another: 29 levels were 24% of the gap off on average, and mostly too high. The tests of the method as it's run here weren't blind: the calculation, and our rules for which values count, were refined after results on those cases had been seen, though nothing was fitted to them. Formation energies were checked only for 8 interstitial 3d metals in Si, and were 0.43 eV (16%) from measured ones on average, and mostly too low.", "formation_energies": "They are VASP's, all lowered by 0.01 eV, which is our DFT code's difference from it on single points at a charge of +1, each with its own elements. That is because VASP's PAW files here are lighter."}, "values": {"host_band_gap_in_HSE06_eV": 0.92, "stable_charges": [1, 0], "transition_levels": [{"charges": "+1/0", "rests_on": "a hydrogen-like model with r²SCAN's band mass", "above_valence_band_eV": 0.9, "below_conduction_band_eV": 0.03, "kind": "shallow donor"}], "formation_energy_with_fermi_level_at_valence_band_top_eV": {"+1": 1.86, "0": 2.75, "-1": 4.14}, "formation_energy_with_fermi_level_in_mid_gap_eV": 2.32, "growth_for_these_energies": {"favours_the_defect": "most", "chemical_potentials_from_elements_at_0_K_eV": {"Ag": 0.0}, "in_equilibrium_with": ["elemental Ag"]}}, "bader_charges": {"method": "Bader's partition of r²SCAN's density in our DFT code, on VASP's structures and spins, in units of e. They are usually much smaller than formal charges.", "doubt": "For this defect, or for many in silicon, our DFT code warned of the partition, or left some electrons in basins without a nucleus. So all these charges may be far off.", "by_the_cell's_charge": {"+1": {"guest": 0.04, "nearest_neighbours": [{"element": "Ge", "count": 4, "mean_charge": -0.35, "in_the_perfect_crystal": -0.38}, {"element": "Si", "count": 6, "mean_charge": -0.02, "in_the_perfect_crystal": 0.13}]}}}, "second_code": {"method": "Our DFT code repeated the stable states in r²SCAN as single points on VASP's structures and spins, with its own PAW files and its own energies of the elements. It then searched each for a lower electronic state, with the spin free and the atoms held. The structures, the band edges, any change in a larger supercell and any hydrogen-like estimate are taken from the first calculation, so those aren't checked.", "formation_energy_from_the_elements_in_mid_gap": {"VASP_eV": 2.33, "dft_eV": 2.32, "difference_as_percent": -0.4}, "search_by_charge": {"+1": "It found no state more than 0.05 eV lower."}}}, "HSE06": {"method": {"name": "HSE06 supercell at one k-point, with the atoms relaxed from where r²SCAN left them after a search in PBEsol, and corrected for its size, with r²SCAN's changes of energy in a larger supercell of 96 atoms at four k-points", "program": "Our DFT code, after the semilocal runs in VASP 6.6.1, with our own scripts for the search, the relaxations and the size correction", "known_error": "As it's run here, against 9 measured levels of interstitials (all in Si or Ge), this method was 0.13 eV off on average, or 12% of the gap (28% at worst), where guessing mid-gap is 26% off. Any that it didn't find in the gap (2) count as at its edge. That missed our pass mark, since it lacked over a fifth of the levels. It gave no value for 1 more. As it's run here, against 33 measured levels of 4d and 5d metals on a site (21 in Si or Ge), this method was 0.12 eV off on average, or 10% of the gap (32% at worst), and mostly too high, where guessing mid-gap is 26% off. Any that it didn't find in the gap (6) count as at its edge. That passed our mark. For impurities of all sorts it missed our pass mark in Ge, since it lacked over a fifth of the levels and it often mistook the change from one guest to another: 30 levels were 24% of the gap off on average, and mostly too high. The tests of the method as it's run here weren't blind: the calculation, and our rules for which values count, were refined after results on those cases had been seen, though nothing was fitted to them."}, "values": {"host_band_gap_eV": 0.91, "stable_charges": [1, 0], "transition_levels": [{"charges": "+1/0", "above_valence_band_eV": 0.88, "below_conduction_band_eV": 0.03, "doubt": "One of its states may have a widely spread carrier, so it is less sure"}]}}, "DD-RSH-CAM": {"method": {"name": "DD-RSH-CAM supercell at one k-point, with the atoms relaxed from where r²SCAN left them after a search in PBEsol, and corrected for its size, with r²SCAN's changes of energy in a larger supercell of 96 atoms at four k-points", "program": "Our DFT code, after the semilocal runs in VASP 6.6.1, with our own scripts for the search, the relaxations and the size correction", "known_error": "As it's run here, against 9 measured levels of interstitials (all in Si or Ge), this method was 0.23 eV off on average, or 20% of the gap (54% at worst), and mostly too high, where guessing mid-gap is 26% off. Any that it didn't find in the gap (2) count as at its edge. That missed our pass mark, since it lacked over a fifth of the levels. It gave no value for 1 more. As it's run here, against 31 measured levels of 4d and 5d metals on a site (21 in Si or Ge), this method was 0.17 eV off on average, or 13% of the gap (32% at worst), and mostly too high, where guessing mid-gap is 25% off. Any that it didn't find in the gap (6) count as at its edge. That passed our mark. It gave no value for 2 more. For impurities of all sorts it missed our pass mark in Ge, since it lacked over a fifth of the levels and it often mistook the change from one guest to another: 30 levels were 23% of the gap off on average, and mostly too high. The tests of the method as it's run here weren't blind: the calculation, and our rules for which values count, were refined after results on those cases had been seen, though nothing was fitted to them."}, "values": {"host_band_gap_eV": 0.86, "stable_charges": [1, 0], "transition_levels": [{"charges": "+1/0", "above_valence_band_eV": 0.83, "below_conduction_band_eV": 0.03, "doubt": "One of its states may have a widely spread carrier, so it is less sure"}]}}}, "agreement": "The functionals r²SCAN, HSE06 and DD-RSH-CAM agree that this defect can turn positive (a donor level), and that it is stable at a charge of +1 and 0. A level counts here however deep it is, and needn't dope the crystal. The one level that can be compared is (+1/0): r²SCAN, HSE06 and DD-RSH-CAM put it 98%, 97% and 97% of the way up their gaps, and differ by 1% of the gap. In r²SCAN it is taken as shallow, with a hydrogen-like model's depth. These results aren't independent: the hybrids start from r²SCAN's structures and spins, or from each other's, and try no other charge, and r²SCAN takes HSE06's band edges.", "formation_energy_from_the_elements_in_mid_gap": {"about": "The guest comes from its element at 0 K, and any atom that it replaces returns to its own, so no compound limits their chemical potentials. The Fermi level is in the middle of HSE06's gap, and each method has its own lowest charge there. The elements have r²SCAN's structures and magnetic orders in each method, but for weak moments and moves worth under 0.05 eV, and any change that r²SCAN found in a larger supercell is added in each. Unless it's noted otherwise, the r²SCAN and rev-vdW-DF2 values are VASP's, shifted by our DFT code's difference from it on single points in r²SCAN. The HSE06 value comes from the same code and supercells as its levels, with no dispersion forces. The rev-vdW-DF2 value comes from single points in VASP on r²SCAN's structures and spins, at each charge within 0.5 eV of the lowest in r²SCAN. HSE06's and rev-vdW-DF2's formation energies haven't been checked against measurements.", "r²SCAN": {"program": "VASP, shifted towards our DFT code", "charge": 1, "energy_eV": 2.32}, "HSE06": {"program": "our DFT code", "charge": 1, "energy_eV": 2.26, "by_charge_with_fermi_level_at_valence_band_top_eV": {"+1": 1.8, "0": 2.69}}, "rev-vdW-DF2": {"program": "VASP, shifted towards our DFT code", "charge": 1, "energy_eV": 2.25}, "agreement": {"on_the_sign": "they agree", "spread_eV": 0.07, "spread_as_percent_of_the_mean_size": 3}}, "explaining_quantities": {"about": "These are for the first supercell, and the charges that came out stable, except those whose energy is only an estimate. Each functional relaxes from the last one's structure, and stops once it's predicted to gain under 8 meV more (16 in r²SCAN, after its first step), so distances may be a few hundredths of an Å off its own minimum, or still the last one's. One k-point can split bonds that should be equal, by as much as 6% for a soft centre in a narrow gap, and so a splitting of that size doesn't show a real distortion. A guest's move off its site may be false too. Orbitals are Kohn–Sham ones at the supercell's one k-point, which misses the band edges, and count from that functional's own valence-band top with no correction for the cell's charge, so they aren't transition levels. The nearest atoms needn't all be bonded.", "host_band_edges_on_r²SCAN's_structure_with_the_mean_potentials_aligned": {"r²SCAN": {"valence_band_top_eV": 0.0, "conduction_band_bottom_eV": 0.57}, "HSE06": {"valence_band_top_eV": -0.23, "conduction_band_bottom_eV": 0.69}}, "host_static_permittivity_in_r²SCAN_principal_values": [12.4, 12.4, 12.4], "r²SCAN": {"moments_and_shares": "within VASP's atomic spheres", "by_charge": {"+1": {"no_atom_moved_in_this_functional": true, "nearest_atoms_Å": {"Si": [2.5, 2.51, 2.53, 2.54, 2.74, 2.85], "Ge": [2.8, 2.8, 2.8, 2.81]}, "largest_move_of_a_host_atom_Å": 0.15, "the_cell's_moment_μB": 0, "highest_filled_orbital": {"eV": -0.26, "percent_on_the_guest": 2}, "lowest_empty_orbital": {"eV": 0.97, "percent_on_the_guest": 21}}}}, "HSE06": {"moments_and_shares": "Hirshfeld's and Voronoi's, in our DFT code", "by_charge": {"+1": {"nearest_atoms_Å": {"Si": [2.5, 2.51, 2.53, 2.54, 2.76, 2.86], "Ge": [2.8, 2.81, 2.81, 2.81]}, "largest_move_of_a_host_atom_Å": 0.14, "the_cell's_moment_μB": 0, "highest_filled_orbital": {"eV": -0.29, "percent_on_the_guest": 1}, "lowest_empty_orbital": {"eV": 1.36, "percent_on_the_guest": 7}}, "0": {"nearest_atoms_Å": {"Si": [2.48, 2.49, 2.5, 2.51, 2.77, 2.78, 2.78, 2.79], "Ge": [2.8, 2.85]}, "largest_move_of_a_host_atom_Å": 0.16, "the_cell's_moment_μB": 1, "moment_on_the_guest_μB": 0.08, "highest_filled_orbital": {"eV": 0.97, "percent_on_the_guest": 9}, "lowest_empty_orbital": {"eV": 1.31, "percent_on_the_guest": 8}}}}, "DD-RSH-CAM": {"moments_and_shares": "Hirshfeld's and Voronoi's, in our DFT code", "by_charge": {"+1": {"nearest_atoms_Å": {"Si": [2.5, 2.51, 2.54, 2.54, 2.76, 2.85], "Ge": [2.8, 2.81, 2.81, 2.81]}, "largest_move_of_a_host_atom_Å": 0.14, "the_cell's_moment_μB": 0, "highest_filled_orbital": {"eV": -0.28, "percent_on_the_guest": 1}, "lowest_empty_orbital": {"eV": 1.29, "percent_on_the_guest": 6}}, "0": {"nearest_atoms_Å": {"Si": [2.49, 2.5, 2.51, 2.51, 2.77, 2.78, 2.78, 2.79], "Ge": [2.8, 2.85]}, "largest_move_of_a_host_atom_Å": 0.16, "the_cell's_moment_μB": 1, "moment_on_the_guest_μB": 0.08, "highest_filled_orbital": {"eV": 0.87, "percent_on_the_guest": 8}, "lowest_empty_orbital": {"eV": 1.26, "percent_on_the_guest": 8}}}}}, "structure": {"host": {"relaxed_in": "r²SCAN", "relaxed_by": "our DFT code", "cell": {"a": 3.886, "c": 5.493}, "sites": [["Ge", "1a", 0, 0, 0], ["Si", "1c", 0.5, 0.5, 0.5], ["Si", "2g", 0, 0.5, 0.2549]], "starting_structure": "an ordered model of a disordered alloy, made by putting other elements into a structure from the Materials Project or the Crystallography Open Database and relaxing it with the learned potential PET-OMat"}, "defect_in_r²SCAN": {"supercell_vectors_Å": [[-3.886, -7.771, -5.493], [3.886, -7.771, 5.493], [-7.771, 3.886, 5.493]], "the_16_nearest_atoms_from_the_guest_by_charge_Å": {"+1": [["Si", -2.06, -0.01, 1.43], ["Si", 2.06, -0.01, 1.44], ["Si", 0.0, 2.01, -1.54], ["Si", 0.02, -2.02, -1.54], ["Si", 0.01, -0.01, 2.74], ["Ge", 2.0, 1.96, -0.06], ["Ge", -1.97, -1.98, -0.05], ["Ge", -1.99, 1.97, -0.05], ["Ge", 2.0, -1.98, -0.04], ["Si", 0.01, -0.01, -2.85], ["Si", 0.02, 1.94, 4.04], ["Si", 0.01, -1.97, 4.04], ["Si", 1.93, 3.88, 1.35], ["Si", -1.93, 3.89, 1.35], ["Si", -1.92, -3.91, 1.36], ["Si", 1.94, -3.91, 1.36]]}}}, "notes": {"on all the methods": ["Charges from +3 to −1 were calculated, in a supercell of 48 atoms whose images lie 10.3 Å apart. There, at one mean-value k-point, away from Γ, VASP relaxed 45 defect structures with PBEsol, and then, with r²SCAN, the best at each charge that the defect held. A relaxation stops, often at its first step in the second functional, once it is predicted to gain under 4 meV more in the first or 8 meV in the second (16 after its first step), and that gain is counted. One that runs out of steps may have up to 50 meV left. The size correction (after Kumagai and Oba) uses a static permittivity of 12.4. Of the structures in PBEsol, 24 began from random places, at charges of +1 and 0, and eight of these came to no usable end. Where PBEsol left other forms near the best there, the lowest few were relaxed in r²SCAN too. Last, three in PBEsol began from the best structure of a nearby charge. That stage found no clearly lower state that is counted.", "Only its likeliest places and some random ones were calculated, so a lower one may have been missed.", "A guest that takes a host atom's site, and leaves that atom between the others, can count as this defect too, but the search often misses such forms. The values aren't compared with those of the two as separate defects, which may cost less.", "Only the nearest neighbours are listed, so longer bonds may be left out.", "Every value leaves out spin–orbit coupling, which in r²SCAN narrows the host's gap by 0.04 eV (7%).", "The host was relaxed with its symmetry kept. On a coarser k-mesh that both codes took, VASP's gap with the supercell's PAW files differs from our DFT code's in HSE06 by +0.010 eV (+1.1%), and in DD-RSH-CAM by +0.031 eV (+3.5%).", "DD-RSH-CAM's share of exact exchange comes from the electronic permittivity in r²SCAN, and wasn't made self-consistent. Fitted to the screening in the random-phase approximation on r²SCAN's bands, its inverse range is 1.23 Å⁻¹.", "The search can still miss a lower structure. In 91 settled defects of a random sample, twelve further random starting structures at each charge that they held lowered the least energy at some Fermi level by over 0.1 eV in 11, in r²SCAN's first supercell. The median of those falls was 0.4 eV (17% of the gap), and the largest 1.9 eV. Counting unstable charges too, 27 of 424 states fell by over 0.1 eV. This record's values include no such further random structures.", "To scale any error here, 0.1 eV is 11% of this crystal's gap in HSE06. The tests and other runs of ours that the methods' notes cite mostly used earlier builds of the programs."], "on r²SCAN": ["Aligned by the mean electrostatic potential, HSE06's valence-band top lies 0.23 eV below r²SCAN's, and its conduction-band bottom 0.12 eV above r²SCAN's, whose gap is 0.57 eV with the supercell's settings. Unless it is said below, a deep level stays put while those edges move, so its depth changes by that edge's shift.", "With r²SCAN, VASP also relaxed the states that are stable or nearly so in a larger supercell, of 96 atoms whose images lie 13.5 Å apart, and corrected them likewise. That changed their energies by −0.05 eV at +1 and −0.27 eV at 0. In that cell they and the perfect crystal were last relaxed with four k-points in place of one, which by itself changed their energies by up to 0.01 eV, except that a state with a trapped or a widely spread carrier kept one, and takes that change from a state without it. The results include those changes, while the structures are the first cell's. Any other charge takes the change of the nearest one that was repeated. Counting from the valence-band top, the first cell alone gave (+1/0) shallow, about 0.029 eV from the conduction-band bottom by a hydrogen-like model.", "The level (+1/0) is shallow: no deeper state of its electron was found by a search that began in PBEsol, and a hydrogen-like model with a calculated band mass of 0.33 free-electron masses binds it by roughly 0.029 eV. No negative state was found to be stable in the gap (though the crossing (+1/−1) lies only 0.22 eV inside the conduction band).", "At a charge of +1, it has 6 Si at 2.50 to 2.85 Å and 4 Ge at 2.80 Å.", "At a charge of −1 it or the atoms near it can rearrange, but the best such structure that was found misses being stable by 0.46 eV where it comes nearest: it has 8 Si at 2.49 to 2.78 Å and 2 Ge at 2.81 to 2.84 Å.", "Where Ag has a partly filled d or f shell, its levels are less sure, since r²SCAN misplaces such a shell.", "The chemical potentials rest on energies at 0 K in r²SCAN, by our DFT code, of the elements, the host and any competing phases, each relaxed within its symmetry and searched for lower magnetic states in small cells. Those phases were picked from lists of known and predicted crystals by earlier calculations and learned potentials' estimates, so one may have been missed. Unmeasured cells that seem to be only the host with a little of the guest weren't counted."], "on HSE06": ["Our DFT code then relaxed the perfect cell and three of the defect's structures in HSE06, on the same lattice. The perfect cell's atoms hardly moved. The valence-band top and the gap of 0.91 eV are HSE06's by our DFT code for the crystal's own cell, whose atoms were relaxed likewise, but on a k-mesh and with its symmetry kept. That narrowed the gap by 0.01 eV.", "A carrier is widely spread in the hybrid. Such an electron's level is less sure, and for interstitial 3d metals in Si has come out too shallow.", "At each structure's end our DFT code searched for a lower electronic state, with the net spin free. The atoms were held in that search, so it can miss a state that is lower only once they have moved. For the states that count it found none more than 0.03 eV lower.", "With r²SCAN, VASP also relaxed the states that are stable or nearly so in a larger supercell, of 96 atoms whose images lie 13.5 Å apart, and corrected them likewise. That changed their energies by −0.05 eV at +1 and −0.27 eV at 0. In that cell they and the perfect crystal were last relaxed with four k-points in place of one, which by itself changed their energies by up to 0.01 eV, except that a state with a trapped or a widely spread carrier kept one, and takes that change from a state without it. HSE06 wasn't run in that cell, and its energies at those charges are given the same changes. Any other charge takes the change of the nearest one that was repeated.", "As the Fermi level rises through the gap, the defect's charge goes from +1 to 0. (+1/0) lies 0.88 eV above the valence-band top and 0.03 eV below the conduction-band bottom. No negative state was found to be stable in the gap (though the crossing (0/−1) lies only 0.36 eV inside the conduction band).", "Counting from the valence-band top, the study from r²SCAN's energies, in HSE06's gap of 0.92 eV on r²SCAN's structure, has (+1/0) shallow, about 0.029 eV from the conduction-band bottom by a hydrogen-like model.", "At a charge of +1, it has 6 Si at 2.50 to 2.86 Å and 4 Ge at 2.81 Å. At a charge of 0, with one unpaired electron, it has 8 Si at 2.48 to 2.79 Å and 2 Ge at 2.80 to 2.85 Å.", "The defect's own relaxation in HSE06 gained 0.01 eV at +1, 0.00 eV at 0 and 0.01 eV at −1. At a charge of 0 a carrier has a wide orbital, which in so small a cell gains up to 0.13 eV too much by exchange with itself, so it may be bound that much less.", "Where Ag has a partly filled d or f shell, its levels are less sure, since its starting structures and spins come from semilocal functionals, and a hybrid too can misplace such a shell."], "on DD-RSH-CAM": ["Our DFT code then relaxed the perfect cell and three of the defect's structures in DD-RSH-CAM, on the same lattice. The perfect cell's atoms hardly moved. The valence-band top and the gap of 0.86 eV are DD-RSH-CAM's by our DFT code for the crystal's own cell, whose atoms were relaxed likewise, but on a k-mesh and with its symmetry kept. That narrowed the gap by 0.03 eV. DD-RSH-CAM's share of exact exchange falls from 100% at short range to 8% at long range, which is the inverse of the crystal's electronic permittivity, and is half way between at 0.4 Å.", "A carrier is widely spread in the hybrid. Such an electron's level is less sure, and for interstitial 3d metals in Si has come out too shallow.", "At each structure's end our DFT code searched for a lower electronic state, with the net spin free. The atoms were held in that search, so it can miss a state that is lower only once they have moved. For the states that count it found none more than 0.03 eV lower.", "With r²SCAN, VASP also relaxed the states that are stable or nearly so in a larger supercell, of 96 atoms whose images lie 13.5 Å apart, and corrected them likewise. That changed their energies by −0.05 eV at +1 and −0.27 eV at 0. In that cell they and the perfect crystal were last relaxed with four k-points in place of one, which by itself changed their energies by up to 0.01 eV, except that a state with a trapped or a widely spread carrier kept one, and takes that change from a state without it. DD-RSH-CAM wasn't run in that cell, and its energies at those charges are given the same changes. Any other charge takes the change of the nearest one that was repeated.", "As the Fermi level rises through the gap, the defect's charge goes from +1 to 0. (+1/0) lies 0.83 eV above the valence-band top and 0.03 eV below the conduction-band bottom. No negative state was found to be stable in the gap (though the crossing (0/−1) lies only 0.33 eV inside the conduction band).", "Counting from the valence-band top, the study from r²SCAN's energies, in HSE06's gap of 0.9 eV, has (+1/0) shallow, about 0.029 eV from the conduction-band bottom by a hydrogen-like model.", "At a charge of +1, it has 6 Si at 2.50 to 2.85 Å and 4 Ge at 2.81 Å. At a charge of 0, with one unpaired electron, it has 8 Si at 2.49 to 2.79 Å and 2 Ge at 2.80 to 2.85 Å.", "The defect's own relaxation in DD-RSH-CAM gained 0.01 eV at +1, 0.00 eV at 0 and 0.00 eV at −1. At a charge of 0 a carrier has a wide orbital, which in so small a cell gains up to 0.16 eV too much by exchange with itself, so it may be bound that much less.", "Where Ag has a partly filled d or f shell, its levels are less sure, since its starting structures and spins come from semilocal functionals, and a hybrid too can misplace such a shell."]}, "run_times": ["HSE06 single point, with a search for lower states, in our DFT code (48 atoms): 103 s on 8 vCPUs (Intel Xeon).", "HSE06 relaxation, with a search for lower states, in our DFT code, 4 runs (48 to 49 atoms): 117 to 427 s each on 8 vCPUs (AMD EPYC, Intel Xeon).", "HSE06 band edges of the host in our DFT code, 2 runs (4 atoms): 7 to 33 s each on 16 vCPUs (Intel Xeon).", "HSE06 relaxation of the host's own cell in our DFT code (4 atoms): 11 s on 8 vCPUs (Intel Xeon).", "DD-RSH-CAM single point, with a search for lower states, in our DFT code (48 atoms): 131 s on 8 vCPUs (Intel Xeon).", "DD-RSH-CAM relaxation, with a search for lower states, in our DFT code, 4 runs (48 to 49 atoms): 64 to 474 s each on 8 vCPUs (AMD EPYC, Intel Xeon).", "DD-RSH-CAM band edges of the host in our DFT code, 2 runs (4 atoms): 8 to 38 s each on 16 vCPUs (Intel Xeon).", "DD-RSH-CAM relaxation of the host's own cell in our DFT code (4 atoms): 11 s on 8 vCPUs (AMD EPYC).", "HSE06 single point of a reference in our DFT code (1 atoms): 9 s on 8 vCPUs (AMD EPYC).", "r²SCAN single point, with a search for lower states, in our DFT code, 2 runs (48 to 49 atoms): 38 to 41 s each on 8 vCPUs (Intel Xeon).", "r²SCAN single point of a reference in our DFT code (1 atoms): 5 s on 8 vCPUs (AMD EPYC)."]}